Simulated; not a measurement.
{"formula": "EuNi2As2", "space_group": "I4/mmm", "property": "optical response and colour of a metal", "method": {"name": "r²SCAN", "program": "dft", "known_error": "In our tests on 21 metals, its reflectance near 633 nm missed the measured one by 4 percentage points in the median, but by 19 to 28 in copper, TiN and AuAl₂, and in an earlier test by 38 in VN."}, "notes": ["The spectrum is that of independent particles, without local fields or spin–orbit coupling. The free electrons' damping isn't calculated, but taken as 0.1 eV. The transitions between bands are smeared by 0.1 eV, and their lifetimes, which would smooth peaks and dips, are left out.", "A reflectance is a flat surface's at normal incidence, and the colour is that of its mirror reflection in daylight. They and ε are means over polarisations. The film is free-standing and has that mean ε, and the sunlight is AM1.5G. The sphere is far smaller than the wavelength, and a value for a range is a mean over photon energy. The dip is the lowest clear local minimum from 390 to 750 nm, and its place is only rough.", "These are the figures of the magnetic order that is given, and can change much with that order. The plasma energy and colour can be far off if the moments are false. r²SCAN misplaces the f levels of Eu, so the transitions from or to them are unreliable.", "The lowest plasmon is taken as the first energy at which ε₁ rises through zero with an ε₂ under 2, or under 5 if that zero is sharp. The strongest peak of energy loss can lie far higher. Over 8 eV ε₁ often grazes zero, so the plasmon can be many eV wide, and another zero could have counted. Its energy hasn't been tested against measurement.", "The remaining notes are on the crystal's structure and ground state.", "r²SCAN puts Eu's filled 4f levels too high, which narrows the gap of a compound of divalent Eu or closes it, and its volume can be 5% too small.", "r²SCAN can choose the wrong magnetic order in a metal."], "values": {"unscreened_plasma_energy_of_free_electrons_eV": 3.77, "polarisation_of_plasmon_and_onset": "none, as they are those of the mean ε", "lowest_plasmon_eV": 16.65, "interband_onset_eV": null, "reflectance_percent": {"450 nm": 30, "550 nm": 53, "633 nm": 54, "650 nm": 54}, "permittivity_at_633_nm": {"ε1": -3.4, "ε2": 13}, "dip_in_reflectance": {"wavelength_nm": 440, "reflectance_percent": 29}, "interband_ε2": {"0.5 eV": 60, "0.75 eV": 47, "1 eV": 26, "1.25 eV": 17, "1.5 eV": 18, "2 eV": 13, "3 eV": 7.0, "5 eV": 7.8}, "plasmonic_quality_−ε1/ε2_at_633_nm": 0.26, "colour_CIELAB": {"L*": 77, "a*": -5, "b*": 22, "C*": 22}, "sunlight_absorbed_by_an_opaque_piece_percent": 45, "daylight_through_a_10_nm_film_percent": 40, "width_of_hyperbolic_range_eV": 0.0, "absorption_of_a_small_sphere_in_water_um2_per_um3": {"400 to 700 nm": 25, "700 to 1350 nm": 7.0}, "mean_interband_ε2_from_800_to_2500_nm": 31}, "structure": {"cell": {"a": 4.08, "c": 10.107}, "sites": [["Eu", "2a", 0, 0, 0], ["Ni", "4d", 0, 0.5, 0.25], ["As", "4e", 0, 0, 0.3651]], "relaxed_in": "r²SCAN", "starting_structure": "a calculated one from the Materials Project"}, "ground_state": {"method": "r²SCAN", "program": "dft", "energy_above_hull_meV_per_atom": 0, "magnetic_order": "antiferromagnetic"}, "notes_on_the_results": {"notes": ["The free electrons' plasma energy is 3.77 eV (3.7 across c and 3.8 along c). The mean ε₁ first rises through zero at 2.59 eV, but with an ε₂ of 7.0 that is too damped to count as a plasmon. The lowest zero that is sharp, or has little loss, is the plasmon at 16.65 eV. By axis, the lowest plasmons are: none under 8 eV (a zero at 1.34 eV is too damped) across c and 2.68 eV along c.", "Up to 8 eV, the mean ε₂ of the transitions between bands has local peaks of 8.8 at 4.0 eV and 7.9 at 6.9 eV. It is already over 1 at 0.3 eV, the lowest energy that is looked at, so no onset is given. A clear window, in which it stays under 1 just above the plasmon, is looked for only where the plasmon lies under 5 eV.", "At 633 nm, by axis, ε is 0.07 + 14i across c and −10 + 12i along c. Depending on the polarisation, it reflects 48% across c and 67% along c, a contrast of 19 points.", "Between 0.5 and 5 eV, a small sphere of it in water absorbs with its most prominent peak at 2.52 eV, where its cross-section for each volume is 43 μm² per μm³ and ε is −2.8 + 3.2i for the polarisation that absorbs most. The sphere's plasmon needs ε₁ near −3.5 and a small ε₂.", "From 5.40 eV to 6.67 eV, ε₁ is negative for one polarisation and positive for another, and that is the widest of several such stretches. But to count as hyperbolic it has to be larger in size than ε₂ in both, and no such range is 0.05 eV wide. Within that stretch it comes nearest at 6.04 eV, where ε is 2.7 + 5.5i across c and −1.9 + 7.5i along c."]}, "run_times": {"this_property": ["r²SCAN single point with independent-particle optics (10 atoms, 576 k-points, 95 empty bands, spin-polarised): 22 min on 16 vCPUs (AMD EPYC)."]}}